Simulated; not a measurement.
{"formula": "La3GdO4Br4", "space_group": "P4mm", "property": "electric field gradients and quadrupole couplings", "method": {"name": "r²SCAN", "program": "dft", "known_error": "In our tests on 74 crystals, none a known magnet or with a U, 83 quadrupole couplings lay typically 10% from the measured ones, but small ones can be far off, and in four salts with nearly degenerate d orbitals Fe's Mössbauer splittings were mostly 1.6 to 3 times too large."}, "notes": ["The gradients are for atoms at rest. Vzz is the tensor's principal value of largest size. A coupling is the size of eQVzz/h, for the isotope's tabulated quadrupole moment Q (Stone, IAEA, INDC(NDS)-0833, 2021). A site's number counts its element's sites in the structure's order.", "Spin–orbit coupling is left out, which can move the gradients at and beside Gd. In our tests it moved some heavy elements' by next to nothing, and Bi's in Bi₂Se₃ by over half.", "The gradient at Gd is less sure than the known error says: in our tests on three metals, Gd's was 0.4 to 1.6 times the measured one.", "The gradients are those of the magnetic state, whose order, uneven filling of the orbitals or slight distortion can give a site a gradient or an asymmetry that the structure's symmetry forbids. Where it makes a site's atoms differ, the largest is given. An NQR line leaves out the hyperfine field of that order, which would split it.", "The remaining notes are on the crystal's structure and ground state.", "The gap in r²SCAN is typically 20 to 30% too narrow, by our tests.", "r²SCAN can choose the wrong magnetic order, or give one to a crystal that really has none."], "caution": "Some of these results are doubtful; see the notes after them.", "values": {"sites": {"La1": {"Vzz_1e21_V_per_m2": 9.53, "asymmetry": 0.0, "isotope": "139La", "quadrupole_coupling_size_MHz": 47.5, "highest_NQR_line_MHz": 10.2}, "La2": {"Vzz_1e21_V_per_m2": 9.18, "asymmetry": 0.0, "isotope": "139La", "quadrupole_coupling_size_MHz": 45.7, "highest_NQR_line_MHz": 9.8}, "La3": {"Vzz_1e21_V_per_m2": 9.85, "asymmetry": 0.0, "isotope": "139La", "quadrupole_coupling_size_MHz": 49.1, "highest_NQR_line_MHz": 10.5}, "Gd": {"Vzz_1e21_V_per_m2": 19.5, "asymmetry": 0.0, "isotope": "155Gd", "quadrupole_coupling_size_MHz": 600, "highest_NQR_line_MHz": 300}, "O1": {"Vzz_1e21_V_per_m2": -1.0, "asymmetry": 1.0, "isotope": "17O", "quadrupole_coupling_size_MHz": 0.621, "highest_NQR_line_MHz": 0.164}, "O2": {"Vzz_1e21_V_per_m2": 0.6, "asymmetry": 0.1, "isotope": "17O", "quadrupole_coupling_size_MHz": 0.37, "highest_NQR_line_MHz": 0.111}, "Br1": {"Vzz_1e21_V_per_m2": -6.85, "asymmetry": 0.0, "Vzz_axis": "along c", "isotope": "79Br", "quadrupole_coupling_size_MHz": 51.1, "highest_NQR_line_MHz": 25.6}, "Br2": {"Vzz_1e21_V_per_m2": -3.58, "asymmetry": 0.0, "Vzz_axis": "along c", "isotope": "79Br", "quadrupole_coupling_size_MHz": 26.8, "highest_NQR_line_MHz": 13.4}, "Br3": {"Vzz_1e21_V_per_m2": -3.71, "asymmetry": 0.0, "Vzz_axis": "along c", "isotope": "79Br", "quadrupole_coupling_size_MHz": 27.7, "highest_NQR_line_MHz": 13.9}, "Br4": {"Vzz_1e21_V_per_m2": -3.73, "asymmetry": 0.0, "Vzz_axis": "along c", "isotope": "79Br", "quadrupole_coupling_size_MHz": 27.8, "highest_NQR_line_MHz": 13.9}}}, "structure": {"cell": {"a": 4.063, "c": 15.961}, "sites": [["La", "1a", 0, 0, 0], ["La", "1a", 0, 0, 0.4912], ["La", "1b", 0.5, 0.5, 0.6459], ["Gd", "1b", 0.5, 0.5, 0.1456], ["O", "2c", 0.5, 0, 0.0772], ["O", "2c", 0.5, 0, 0.5691], ["Br", "1a", 0, 0, 0.2439], ["Br", "1a", 0, 0, 0.7467], ["Br", "1b", 0.5, 0.5, 0.3932], ["Br", "1b", 0.5, 0.5, 0.9015]], "relaxed_in": "r²SCAN", "starting_structure": "a calculated one from the Materials Project"}, "ground_state": {"method": "r²SCAN", "program": "dft", "energy_above_hull_meV_per_atom": 13, "magnetic_order": "antiferromagnetic"}, "notes_on_the_results": {"notes": ["By Löwdin's projections, Br1's p orbital along the axis of Vzz holds 1.85 electrons, and the two across it 1.81 each on average; Br3's p orbital along the axis of Vzz holds 1.84 electrons, and the two across it 1.80 each on average; Br4's p orbital along the axis of Vzz holds 1.83 electrons, and the two across it 1.80 each on average. These counts move charge from anions to cations, so they compare only between sites with like neighbours, and to about 0.03 electron. In our tests an imbalance of under 0.2 electron followed the gradient poorly.", "Where the asymmetry is near 1, Vzz's sign and axis say little."]}, "run_times": {"this_property": ["r²SCAN single point with electric field gradients (24 atoms, 100 k-points, spin-polarised): 2.5 min on 16 vCPUs (Intel Xeon).", "r²SCAN single point (24 atoms, 100 k-points, spin-polarised): 2.5 min on 16 vCPUs (Intel Xeon).", "Together these used 80 vCPU-minutes."]}}